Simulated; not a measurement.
{"formula": "CeAuGe", "space_group": "P6_3mc", "property": "a calculation that gave no result", "of": {"calculation": "a slab", "settings": {"faces": 3, "most_electrons": 2100, "hybrid_electrons": 1200, "states": true, "thickness": 12, "hybrid": false}, "face": "(1 0 -1 2)", "cut": "2 of 2"}, "method": {"name": "a slab, for the crystal as relaxed in r²SCAN", "program": "dft"}, "notes": ["The remaining notes are on the crystal's structure and ground state.", "r²SCAN leaves the 4f electron of trivalent Ce at the Fermi level, which can make an insulator a metal. A partly filled 4f shell has several states in r²SCAN, and a calculation can end in one that is up to 0.1 eV per atom above the lowest.", "r²SCAN can give a metal moments that are too large, or that the real one lacks, and can choose the wrong order."], "caution": "Some of these results are doubtful; see the notes after them.", "structure": {"cell": {"a": 4.47, "c": 8.046}, "sites": [["Ce", "2a", 0, 0, 0], ["Au", "2b", "1/3", "2/3", 0.2355], ["Ge", "2b", "1/3", "2/3", 0.7744]], "relaxed_in": "r²SCAN", "starting_structure": "a measured one from the Crystallography Open Database"}, "ground_state": {"method": "r²SCAN", "program": "dft", "energy_above_hull_meV_per_atom": 0, "magnetic_order": "antiferromagnetic", "kind_of_order_is_decided_in_this_method": false}, "notes_on_the_results": {"notes": ["Those differ slightly, which adds to the error of any difference between the runs, and can by itself fail a check.", "The slab of (1 0 -1 2) gave no values. A run needed more time or memory than it was given.", "The remaining notes are on the crystal's structure and ground state.", "The magnetic order is undecided, since the states that were compared may fill their orbitals differently.", "Spin–orbit coupling takes the ground state's density of states at the Fermi level from 0.08 to 0.22 per eV per atom."]}, "run_times": {"this_calculation": ["The learned potential PET-OMat, first guess at the structure, which DFT may not use (12 atoms): 10 s on 4 vCPUs (AMD EPYC).", "The learned potential PET-OMat, screening and relaxations of candidate slabs, 3 runs (at most 96 atoms): from 48 s (1 face) to 4.1 min (13 faces) on 16 vCPUs, summing to 5.9 min.", "r²SCAN relaxation in a fixed cell, with its SCF unconverged, 6 runs (spin-polarised, cell with vacuum): from 16 min (24 atoms, 45 k-points) to 2.7 h (48 atoms, 20 k-points) on 16 vCPUs (AMD EPYC), summing to 5.7 h.", "r²SCAN relaxation in a fixed cell, 4 runs (24 atoms, spin-polarised, cell with vacuum): from 64 min (45 k-points, 8 steps) to 1.8 h (36 k-points, 7 steps) on 32 vCPUs (AMD EPYC), summing to 5.3 h.", "r²SCAN single point, with its SCF unconverged, 3 runs (24 atoms, spin-polarised, cell with vacuum): from 47 min (91 k-points) to 52 min (65 k-points) on 16 vCPUs, summing to 2.5 h.", "r²SCAN single point, 3 runs (24 atoms, spin-polarised, cell with vacuum): from 47 min (65 k-points) to 87 min (91 k-points) on 32 vCPUs, summing to 3.4 h.", "r²SCAN single point (24 atoms, 91 k-points, spin-polarised, cell with vacuum): 41 min on 16 vCPUs (AMD EPYC).", "r²SCAN single point, 3 runs (12 atoms, spin-polarised): from 47 s (819 k-points) to 87 s (780 k-points) on 16 vCPUs (AMD EPYC), summing to 3.3 min.", "r²SCAN relaxation in a fixed cell, out of memory (48 atoms, 20 k-points, spin-polarised, cell with vacuum): 4 s on 32 vCPUs (AMD EPYC).", "Together these used 423 vCPU-hours."]}}